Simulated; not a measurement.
{"formula": "Lu6Ge4O17", "space_group": "P2/c", "property": "electronic permittivity and Born charges", "method": {"name": "HSE06 perturbation theory, with the ions held, on the structure from r²SCAN", "program": "dft", "known_error": "In our tests of HSE06 on 19 crystals without moments, the electronic permittivity was typically 2% from the measured one, and at worst 35% too low."}, "notes": ["The indices and the reflectance, at normal incidence, hold well below the gap and above the vibrations, and the polarisability is by Clausius and Mossotti's relation. A single permittivity is a mean over directions, and the single index and the reflectance follow from the mean electronic permittivity. The principal indices are listed lowest first, and the birefringence is their spread.", "Tensors have x along a and y in the plane of a and b, and a Born tensor is that of the atom at its site's listed position, with a row for each direction of the field. An element's sites are numbered in the structure's order.", "The structure's stability wasn't tested in HSE06.", "The remaining notes are on the crystal's structure and ground state.", "The gap in r²SCAN is typically 20 to 30% too narrow, by our tests."], "structure": {"cell": {"a": 10.89, "b": 6.868, "c": 10.528, "beta": 111.58}, "sites": [["Lu", "4g", 0.073, 0.1617, 0.4266], ["Lu", "4g", 0.3304, 0.4053, 0.6946], ["Lu", "4g", 0.4515, 0.2533, 0.0256], ["Ge", "4g", 0.117, 0.3613, 0.8967], ["Ge", "4g", 0.2764, 0.0761, 0.229], ["O", "2e", 0, 0.5296, 0.25], ["O", "4g", 0.0549, 0.1558, 0.9488], ["O", "4g", 0.1286, 0.1426, 0.2482], ["O", "4g", 0.1461, 0.4477, 0.5128], ["O", "4g", 0.2573, 0.1122, 0.6119], ["O", "4g", 0.2597, 0.3239, 0.8623], ["O", "4g", 0.344, 0.2764, 0.1722], ["O", "4g", 0.4005, 0.0222, 0.3872], ["O", "4g", 0.4855, 0.4229, 0.6126]], "relaxed_in": "r²SCAN", "starting_structure": "a measured one from the Crystallography Open Database"}, "values": {"electronic_permittivity": 3.27, "refractive_index": 1.81, "principal_refractive_indices": [1.801, 1.807, 1.813], "birefringence": 0.013, "reflectance_below_the_gap": 0.083, "electronic_polarisability_Å3_per_formula_unit": 37.6, "electronic_permittivity_tensor": [[3.25, 0, 0.01], [0, 3.27, 0], [0.01, 0, 3.29]], "born_charges_e": [{"site": "Lu1", "mean": 3.76, "tensor": [[3.57, 0.18, -0.08], [0.08, 3.79, 0.22], [0.05, 0.05, 3.92]]}, {"site": "Lu2", "mean": 3.63, "tensor": [[3.71, 0.58, 0], [0.53, 3.58, -0.05], [0.15, -0.14, 3.6]]}, {"site": "Lu3", "mean": 3.61, "tensor": [[3.36, -0.16, -0.03], [-0.11, 3.7, -0.15], [-0.14, -0.06, 3.77]]}, {"site": "Ge1", "mean": 3.45, "tensor": [[3.58, 0.04, 0.12], [0.1, 3.35, 0.09], [0.09, -0.29, 3.43]]}, {"site": "Ge2", "mean": 3.37, "tensor": [[3.44, 0.17, 0.1], [0.14, 3.35, -0.06], [0.02, -0.11, 3.32]]}, {"site": "O1", "mean": -1.95, "tensor": [[-1.59, 0, -0.8], [0, -1.58, 0], [-0.7, 0, -2.67]]}, {"site": "O2", "mean": -2.11, "tensor": [[-2.06, -0.32, 0.44], [-0.38, -2.64, 0.22], [0.46, 0.28, -1.62]]}, {"site": "O3", "mean": -2.1, "tensor": [[-2.81, 0.3, 0.26], [0.28, -1.29, -0.06], [0.14, -0.01, -2.21]]}, {"site": "O4", "mean": -2.06, "tensor": [[-1.55, -0.2, -0.43], [-0.18, -2.49, 0.19], [-0.46, 0.3, -2.14]]}, {"site": "O5", "mean": -2.05, "tensor": [[-1.49, -0.17, -0.38], [-0.2, -2.49, 0.22], [-0.36, 0.32, -2.18]]}, {"site": "O6", "mean": -2.06, "tensor": [[-2.8, 0.05, 0.21], [0.21, -1.36, 0.17], [0.16, 0.19, -2.01]]}, {"site": "O7", "mean": -2.11, "tensor": [[-1.94, -0.33, 0.37], [-0.4, -2.53, 0.22], [0.42, 0.22, -1.87]]}, {"site": "O8", "mean": -2.04, "tensor": [[-1.63, -0.37, -0.56], [-0.27, -2.2, 0.29], [-0.59, 0.19, -2.29]]}, {"site": "O9", "mean": -2.33, "tensor": [[-2.59, 0.34, 0.37], [0.28, -2.0, -0.04], [0.41, -0.01, -2.39]]}]}, "ground_state": {"method": "r²SCAN", "program": "dft", "energy_above_hull_meV_per_atom": 14, "magnetic_order": "none"}, "run_times": {"this_property": ["HSE06 single point (54 atoms, 9 k-points): 68 s on 16 vCPUs (AMD EPYC).", "HSE06 DFPT permittivity and Born charges with their ground state (54 atoms, 9 k-points): 25 min on 32 vCPUs (AMD EPYC).", "Together these used 14 vCPU-hours."]}}